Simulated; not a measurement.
{"formula": "K2P2S6", "space_group": "Immm", "property": "large polarons", "method": {"name": "r²SCAN+rVV10, by Fröhlich's model and Feynman's solution of it, from the band masses, the Born charges and the vibrations at Γ, with the response to a field in r²SCAN", "program": "dft", "known_error": "In our tests on six simple semiconductors and halides, the electrons' coupling lay within 20% of the value that follows from measurements in five (listed by Devreese, arXiv:cond-mat/0004497) and was half of it in CuCl (whose measured phonon we took from memory), and holes, edges of d or f bands and compounds of Pb, Bi or Po weren't tested."}, "notes": ["Masses are in electron masses, at the polar phonons' energy from each band edge, and α is the Fröhlich coupling. The model leaves out short-range forces, which can trap a carrier whatever its α.", "Here k is in the reciprocal vectors of the cell that is given.", "The remaining notes are on the crystal's structure and ground state.", "The gap in r²SCAN+rVV10 is typically 20 to 30% too narrow, by our tests."], "structure": {"cell": {"a": 6.828, "b": 8.12, "c": 9.082}, "sites": [["K", "4g", 0, 0.2581, 0], ["P", "4i", 0, 0, 0.3383], ["S", "4h", 0, 0.1926, 0.5], ["S", "8m", 0.2478, 0, 0.2267]], "relaxed_in": "r²SCAN+rVV10", "starting_structure": "a calculated one from the Materials Project"}, "values": {"electron_frohlich_coupling": 2.71, "electron_polaron_binding_meV": 57, "electron_polaron_mass_m_e": 1.3, "hole_frohlich_coupling": 3.41, "hole_polaron_binding_meV": 73, "hole_polaron_mass_m_e": 2.7, "mean_longitudinal_polar_phonon_meV": 21}, "ground_state": {"method": "r²SCAN+rVV10", "program": "dft", "energy_above_hull_meV_per_atom": 0, "magnetic_order": "none"}, "notes_on_the_results": {"notes": ["ε∞ is 4.04 and ε₀ is 7.21, and 1/ε∞ − 1/ε₀, as a mean over directions, is 0.109. The longitudinal polar modes that screen most lie between 11 and 82 meV. One mean stands for them only roughly.", "Electrons, at the zone-boundary point k = (0, 0.5, 0.5): the conductivity mass is 0.65, and α uses ⟨√m⟩² = 0.78. Summed over the polar modes, α is 2.71, and with a mean phonon of 20 meV the length √(ħ/2mω) is 15.6 Å. The polaron is bound by 57.0 meV, and its mass is 1.3. With the band's anisotropy, the coupling adds to the polaron's mass, to first order, as α = 3.32 would in a round band. By direction and band, the masses run from about 0.38 to 4.5 or more, so one mass stands for them only roughly.", "Holes, at a point near k = (0, 0, 0.33): the conductivity mass is 0.97, and α uses ⟨√m⟩² = 1.2. Summed over the polar modes, α is 3.41, and with a mean phonon of 20 meV the length √(ħ/2mω) is 12.3 Å. The polaron is bound by 72.6 meV, and its mass is 2.7. With the band's anisotropy, the coupling adds to the polaron's mass, to first order, as α = 4.58 would in a round band. By direction and band, the masses run from about 0.48 to 9.6 or more, so one mass stands for them only roughly. At the zone-boundary point k = (0, 0.5, 0.5) the valence bands are within 0.03 eV of this edge, which a parabola with that conductivity mass wouldn't be, so the holes' values are rough.", "Each band within 0.12 eV of an edge is calculated out to 0.4 Å⁻¹ from it, and interpolated smoothly between the calculated directions. The conductivity mass is from the carriers' mean squared speed in those bands, by Boltzmann's weights. Their kT is set to two fifths of the phonons' energy, so that a parabolic band's current would be carried at that energy.", "For the coupling and the range of masses, a band is taken as a parabola in each direction, which understates α and the polaron's mass where it flattens further out. Where it doesn't reach the phonons' energy, the parabola is fitted where it comes nearest to that, and is rough. In the coupling, a split-off band counts by its Boltzmann factor at 300 K, or is left out if it's over 0.04 eV away and flat in some direction. A polaron's mass is the conductivity mass times the factor that Feynman's whole solution gives for the ellipsoid that best fits its band."]}, "run_times": {"this_property": ["r²SCAN+rVV10 finite-difference Γ-point phonons with their ground state (10 atoms, 72 k-points): 35 s on 16 vCPUs (AMD EPYC).", "r²SCAN DFPT permittivity and Born charges with their ground state (10 atoms, 72 k-points, further k-points of its own for the field's response): 21 s on 16 vCPUs (AMD EPYC).", "r²SCAN+rVV10 single point with band energies, 2 runs (10 atoms, 45 k-points): 7 s (bands at 106 k-points) and 8 s (bands at 105 k-points) on 16 vCPUs (AMD EPYC).", "r²SCAN+rVV10 single point with band energies, 3 runs (10 atoms, 45 k-points): from 6 s to 8 s (both of those: bands at 11 k-points) on 4 vCPUs, summing to 21 s.", "Together these used 20 vCPU-minutes."]}}